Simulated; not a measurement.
{"formula": "Hf2Rh2Al", "space_group": "Immm", "property": "orbital make-up of the electronic states", "method": {"name": "r²SCAN, with Löwdin's projections of the states", "program": "our DFT code", "known_error": "In our tests on 61 crystals, our DFT code and VASP agreed within 0.05 eV on a centre and 1 point on a share nine times in ten, but another choice of orbitals often changes a share by 10 to 60% of itself, and typically moves a centre by 0.1 eV, or by 0.3 for an early metal's d and 0.7 for a metal's p."}, "notes": ["Our DFT code projects the states on free atoms' orbitals, made orthogonal by Löwdin's method, and our own script averages over energy, so counts and shares are approximate.", "A shell's centre is the mean energy of the middle 80% of its filled states, over all its element's atoms, and its marks are the means around their 10% and 90% points. Its count includes its share of the bonds, so a formally empty shell has one too.", "Energies are from the Fermi level, and states are counted down to −12 eV, or −17 for Hf 5d and Al 3p. A shell may have gaps between its marks, so its centre is a mean and needn't be a level. Weight in a distant band can pull a mark far out, and the centre too.", "Densities of states are of both spins, and are converged to about 5%, except beside narrow peaks and in dips. Those at the Fermi level are averaged over about 0.1 eV, so beside a steep edge they take in its tail.", "The rest of the states lies in shells that aren't named, such as most elements' outer s, or in no orbital, as between the atoms. Most metals' empty p shells aren't projected on, so their neighbours' counts and shares take in part of that weight.", "These states are calculated without spin–orbit coupling, which would split Hf 5d."], "values": {"filled_shells": {"Hf 5d": {"electrons_per_atom": 2.9, "centre_eV": -2.63, "lower_mark_eV": -5.2, "upper_mark_eV": -0.3}, "Rh 4d": {"electrons_per_atom": 8.3, "centre_eV": -3.23, "lower_mark_eV": -4.8, "upper_mark_eV": -1.5}, "Al 3p": {"electrons_per_atom": 2.3, "centre_eV": -3.38, "lower_mark_eV": -5.6, "upper_mark_eV": -0.5}}, "states_at_the_fermi_level_per_eV_per_atom": 0.69, "mean_states_per_eV_per_atom_in_ranges_from_the_fermi_level": {"−1.5 to 0 eV": 0.58, "−0.3 to 0 eV": 0.71, "0 to 0.3 eV": 0.63, "0 to 1.5 eV": 0.71}, "shares_at_the_fermi_level_percent": {"Hf 5d": 59, "Rh 4d": 18, "Al 3p": 12, "the rest": 11}, "states_at_the_fermi_level_per_eV_per_atom_of_its_element": {"Hf 5d": 1.03, "Rh 4d": 0.3, "Al 3p": 0.41}}, "structure": {"cell": {"a": 4.143, "b": 5.509, "c": 7.642}, "sites": [["Hf", "4i", 0, 0, 0.3005], ["Rh", "4g", 0, 0.2614, 0], ["Al", "2b", 0, 0.5, 0.5]], "relaxed_in": "r²SCAN", "starting_structure": "a calculated one from the Alexandria database"}, "ground_state": {"method": "r²SCAN", "program": "our DFT code", "energy_above_hull_meV_per_atom": 79, "magnetic_order": "none"}, "notes_on_the_results": {"notes": ["Within 1.5 eV of the Fermi level the density of states, per eV and atom and averaged over about 0.1 eV, is highest (0.89) at the upper end of that range. Within 1.5 eV of the Fermi level it is lowest (0.46) at −0.80 eV."]}, "run_times": {"this_property": ["Our DFT code, r²SCAN single point with density of states (5 atoms, 11×11×11 k-mesh, 20×20×20 k-mesh for the density of states): 26 s on 16 vCPUs (AMD EPYC)."]}}